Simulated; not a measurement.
{"formula": "Hf4ZnGa10Al", "space_group": "P4mm", "property": "optical response and colour of a metal", "method": {"name": "r²SCAN", "program": "dft", "known_error": "In our tests on 21 metals, its reflectance near 633 nm missed the measured one by 4 percentage points in the median, but by 19 to 28 in copper, TiN and AuAl₂, and in an earlier test by 38 in VN."}, "notes": ["The spectrum is that of independent particles, without local fields or spin–orbit coupling. The free electrons' damping isn't calculated, but taken as 0.1 eV. The transitions between bands are smeared by 0.1 eV, and their lifetimes, which would smooth peaks and dips, are left out.", "A reflectance is a flat surface's at normal incidence, and the colour is that of its mirror reflection in daylight. They and ε are means over polarisations. The film is free-standing and has that mean ε, and the sunlight is AM1.5G. The sphere is far smaller than the wavelength, and a value for a range is a mean over photon energy.", "The lowest plasmon is taken as the first energy at which ε₁ rises through zero with an ε₂ under 2, or under 5 if that zero is sharp. The strongest peak of energy loss can lie far higher. Over 8 eV ε₁ often grazes zero, so the plasmon can be many eV wide, and another zero could have counted. Its energy hasn't been tested against measurement."], "values": {"unscreened_plasma_energy_of_free_electrons_eV": 4.63, "least_unscreened_plasma_energy_over_polarisations_eV": 3.23, "polarisation_of_plasmon_and_onset": "across c", "lowest_plasmon_eV": 15.28, "interband_onset_eV": null, "reflectance_percent": {"450 nm": 61, "550 nm": 60, "633 nm": 59, "650 nm": 59}, "permittivity_at_633_nm": {"ε1": 8.5, "ε2": 35}, "interband_ε2": {"0.5 eV": 29, "0.75 eV": 26, "1 eV": 29, "1.25 eV": 31, "1.5 eV": 30, "2 eV": 34, "3 eV": 25, "5 eV": 12}, "colour_CIELAB": {"L*": 82, "a*": 0, "b*": -1, "C*": 1}, "sunlight_absorbed_by_an_opaque_piece_percent": 40, "daylight_through_a_10_nm_film_percent": 12, "width_of_hyperbolic_range_eV": 0.0, "absorption_of_a_small_sphere_in_water_um2_per_um3": {"400 to 700 nm": 8.4, "700 to 1350 nm": 3.8}, "mean_interband_ε2_from_800_to_2500_nm": 29}, "structure": {"cell": {"a": 3.942, "c": 17.108}, "sites": [["Hf", "1a", 0, 0, 0], ["Hf", "1a", 0, 0, 0.2357], ["Hf", "1b", 0.5, 0.5, 0.5007], ["Hf", "1b", 0.5, 0.5, 0.7364], ["Zn", "1a", 0, 0, 0.4955], ["Ga", "1a", 0, 0, 0.7388], ["Ga", "1b", 0.5, 0.5, 0.2473], ["Ga", "2c", 0.5, 0, 0.1175], ["Ga", "2c", 0.5, 0, 0.373], ["Ga", "2c", 0.5, 0, 0.6157], ["Ga", "2c", 0.5, 0, 0.8696], ["Al", "1b", 0.5, 0.5, 0.9936]], "relaxed_in": "r²SCAN", "starting_structure": "a calculated one, made by putting other elements into a structure from the Materials Project or the Crystallography Open Database and relaxing it with the learned potential PET-OMat"}, "ground_state": {"method": "r²SCAN", "program": "dft", "energy_above_hull_meV_per_atom": 24, "magnetic_order": "none"}, "notes_on_the_results": {"notes": ["The free electrons' plasma energy is 4.63 eV (5.2 across c and 3.2 along c). The plasmon is given for light polarised across c, where the crystal conducts best. That polarisation's ε₁ first rises through zero at 0.90 eV, but with an ε₂ of 23 that is too damped to count as a plasmon. The lowest zero that is sharp, or has little loss, is the plasmon at 15.28 eV.", "Up to 8 eV, the mean ε₂ of the transitions between bands has a local peak of 34 at 2.0 eV. For light polarised across c, the ε₂ of the transitions between bands is already over 1 at 0.3 eV, the lowest energy that is looked at, so no onset is given. A clear window, in which it stays under 1 just above the plasmon, is looked for only where the plasmon lies under 5 eV.", "The absorption of a small sphere of it in water has no strong, clear peak between 0.5 and 5 eV, but rises to 45 μm² per μm³ by 5 eV. The sphere's plasmon needs ε₁ near −3.5 and a small ε₂.", "From 0.51 eV to 0.89 eV, ε₁ is negative for one polarisation and positive for another, and that is the widest of several such stretches. But to count as hyperbolic it has to be larger in size than ε₂ in both, and no such range is 0.05 eV wide. Within that stretch it comes nearest at 0.81 eV, where ε is −8.4 + 22i across c and 16 + 45i along c."]}, "run_times": {"this_property": ["r²SCAN single point with independent-particle optics (16 atoms, 256 k-points, 128-point k-mesh for the optics, 227 bands, k·p interpolation between the k-points): 3.5 min on 4 vCPUs (AMD EPYC)."]}}